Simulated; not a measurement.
{"formula": "La3Pd2Zn9", "space_group": "Immm", "property": "orbital make-up of the electronic states", "method": {"name": "r²SCAN, with Löwdin's projections of the states", "program": "our DFT code", "known_error": "In our tests on 61 crystals, our DFT code and VASP agreed within 0.05 eV on a centre and 1 point on a share nine times in ten, but another choice of orbitals often changes a share by 10 to 60% of itself, and typically moves a centre by 0.1 eV, or by 0.3 for an early metal's d and 0.7 for a metal's p."}, "notes": ["Our DFT code projects the states on free atoms' orbitals, made orthogonal by Löwdin's method, and our own script averages over energy, so counts and shares are approximate.", "A shell's centre is the mean energy of the middle 80% of its filled states, over all its element's atoms, and its marks are the means around their 10% and 90% points. Its count includes its share of the bonds, so a formally empty shell has one too.", "In our tests against measurement (in arXiv:1505.05245 and arXiv:2007.11150), r²SCAN put the d states of Zn and Cd 1.6 to 3.2 eV too high.", "Energies are from the Fermi level, and states are counted down to −12 eV, or −17 for La 5d and Zn 3d. A shell may have gaps between its marks, so its centre is a mean and needn't be a level. Weight in a distant band can pull a mark far out, and the centre too.", "Densities of states are of both spins, and are converged to about 5%, except beside narrow peaks and in dips. Those at the Fermi level are averaged over about 0.1 eV, so beside a steep edge they take in its tail.", "The rest of the states lies in shells that aren't named, such as most elements' outer s, or in no orbital, as between the atoms. Most metals' empty p shells aren't projected on, so their neighbours' counts and shares take in part of that weight.", "The d shell of La is wide enough to take in part of the neighbours' states, so its weight in the filled states and at the Fermi level can be too high.", "The f shell of La is empty in the free atom, so its count is mixed in from other states, and its weight in the filled states and at the Fermi level depends much on the projection."], "structure": {"cell": {"a": 4.402, "b": 9.093, "c": 13.353}, "sites": [["La", "2a", 0, 0, 0], ["La", "4i", 0, 0, 0.305], ["Pd", "4h", 0, 0.2087, 0.5], ["Zn", "2d", 0.5, 0, 0.5], ["Zn", "8l", 0, 0.2844, 0.1255], ["Zn", "8l", 0, 0.3547, 0.3323]], "relaxed_in": "r²SCAN", "starting_structure": "a calculated one from the Alexandria database"}, "values": {"filled_shells": {"La 5d": {"electrons_per_atom": 2.9, "centre_eV": -2.21, "lower_mark_eV": -6.1, "upper_mark_eV": -0.3}, "La 4f": {"electrons_per_atom": 0.2, "centre_eV": -1.52, "lower_mark_eV": -5.2, "upper_mark_eV": -0.2}, "Pd 4d": {"electrons_per_atom": 9.4, "centre_eV": -3.09, "lower_mark_eV": -4.5, "upper_mark_eV": -2.1}, "Zn 3d": {"electrons_per_atom": 10.0, "centre_eV": -7.42, "lower_mark_eV": -7.8, "upper_mark_eV": -7.0}}, "states_at_the_fermi_level_per_eV_per_atom": 0.46, "mean_states_per_eV_per_atom_in_ranges_from_the_fermi_level": {"−1.5 to 0 eV": 0.47, "−0.3 to 0 eV": 0.44, "0 to 0.3 eV": 0.56, "0 to 1.5 eV": 0.48}, "shares_at_the_fermi_level_percent": {"La 5d": 52, "Pd 4d": 4, "La 4f": 4, "Zn 3d": 1, "the rest": 38}, "states_at_the_fermi_level_per_eV_per_atom_of_its_element": {"La 5d": 1.1, "La 4f": 0.092, "Pd 4d": 0.14, "Zn 3d": 0.009}}, "ground_state": {"method": "r²SCAN", "program": "our DFT code", "energy_above_hull_meV_per_atom": 30, "magnetic_order": "none"}, "notes_on_the_results": {"notes": ["Within 1.5 eV of the Fermi level the density of states, per eV and atom and averaged over about 0.1 eV, is highest (0.62) at −0.40 eV. Within 1.5 eV of the Fermi level it is lowest (0.35) at +1.30 eV."]}, "run_times": {"this_property": ["Our DFT code, r²SCAN single point with density of states (14 atoms, 9×9×9 k-mesh, 17×17×17 k-mesh for the density of states): 2.2 min on 16 vCPUs (AMD EPYC)."]}}